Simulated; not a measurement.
{"material": "Pd₃B on GaN(0001)", "family": "contacts to nitride semiconductors", "design": {"semiconductor": "GaN", "face": "(0001)", "contact": "Pd3B"}, "name": "Pd₃B on GaN(0001)", "semiconductor": "GaN", "semiconductor_face": "(0001)", "contact": "Pd3B", "contact_structure": "relaxed from COD 1511295", "contact_space_group": "Pnma", "spin": "none, so any magnetic order is left out", "terminating_element": null, "segregated_element": null, "method": "Periodic cells of alternating semiconductor and contact, each with two interfaces and its own orientation of the contact, which takes the strain. The learned potential PET-MAD chose each cell's endings and arrangement. Our DFT code then relaxed all but the semiconductor's middle in r²SCAN (PAW, 480 eV). A barrier joins r²SCAN's Fermi level to the bulk's HSE06 band edges through the electrostatic potential in that middle, with spin–orbit coupling in the valence edge. It is the named face's, and the interface energy is the mean of that face's and the opposite one's. The interface energy is against the bulk semiconductor and the strained contact, whose strain energy is the learned potential's, at the chemical potentials given, which are in the middle of any range that is left free, and against the pure element for any added atoms. That with no reservoir has each cell at the potentials that favour it least, of those that the two crystals allow. A relaxation has settled once its forces are under 0.12 eV/Å and the next step promises under 0.03 eV, or once they are under 0.35 eV/Å and two steps have gained under 0.03 eV.", "check_against_measurements": {"summary": "This method failed its comparison with measurements on such contacts. Against published electron barriers of 13 contacts on GaN and AlN, it was 1.16 eV off (root mean square), though studies of n-type and p-type layers differ by more than that among themselves. Within one study, the difference between two contacts was 1.00 eV off, which is worse than the 0.42 eV of predicting none. AlGaN₂, BN, most compounds and interface energies are unchecked. That comparison came before the search was made to favour stoichiometric faces, and a rerun of most of its cases was still worse than predicting none. The calculated gaps of GaN and AlN are 3.15 and 5.61 eV, against a measured 3.43 (Liu et al., MRS Proceedings) and 6.02 (Physical Review B 82, 075208, 2010). So these values are this method's, and aren't known to be a real contact's.", "properties": {}}, "notes": ["on this polar face the barrier is rough, as the potential's slope in the semiconductor's middle is followed in a straight line to the face", "every interface is clean and at 0 K; the search lets the outer 3 to 4 Å of each crystal mix, which for a reactive metal can take up most or all of the contact, as that may be only 11 Å thick", "the search is short and can miss the lowest arrangement, and the barriers have no image lowering or band bending", "the k-mesh is shifted to leave out the zone's centre, so states at a band's very edge aren't sampled; a negative barrier means that the Fermi level lies in the band, and its size is rough", "VASP supplied the band edges' small steps from the k-mesh to the true extrema, and the spin–orbit shift", "in choosing the cells, any more or less N than a stoichiometric face has was priced at whichever end of the semiconductor's range of chemical potentials favours it least", "the search could add or remove outer atoms, so the element that meets the contact needn't be the one that usually ends this face"], "electron_barrier_eV": 1.19, "hole_barrier_eV": 1.96, "hse06_band_gap_eV": 3.15, "interface_energy_J_per_m2": 1.4, "interface_energy_with_no_reservoir_J_per_m2": 1.56, "values_are": "means over the cells", "cells_without_a_result": 0, "barrier_standard_error_eV": 0.19, "barrier_standard_error_is": "from the 0.27 eV by which such a contact's cells usually scatter", "chemical_potentials_against_the_elements_eV": {"Ga": -0.65, "N": -0.65, "Pd": -0.18, "B": -0.55}, "cells": [{"contact_face": "(010)", "contact_strains_percent": [0.7, -1.5], "area_angstrom2": 52.8, "formula": "B19Ga54N54Pd60", "electron_barrier_eV": 1.37, "hole_barrier_eV": 1.79, "interface_energy_J_per_m2": 1.45, "rough_electron_barrier_at_the_opposite_face_eV": 1.08, "k_mesh": [6, 4, 1], "largest_force_eV_per_angstrom": 0.08, "relaxation_settled": true, "thickest_mixed_layer_angstrom": 0.0, "contact_atoms": 79, "contact_atoms_over_3.6_angstrom_from_the_semiconductors": 60, "structure_from_the_learned_potential": {"lattice_angstrom": [[0.0, 5.523, 0.0], [-9.565, 0.0, 0.0], [-0.942, 2.614, 43.031]], "species": ["Pd", "Pd", "Pd", "Pd", "Pd", "Pd", "Pd", "Pd", "Pd", "Pd", "Pd", "Pd", "B", "B", "B", "N", "N", "N", "N", "N", "N", "Ga", "Ga", "Ga", "Ga", "Ga", "Ga", "N", "N", "N", "N", "N", "N", "Ga", "Ga", "Ga", "Ga", "Ga", "Ga", "N", "N", "N", "N", "N", "N", "Ga", "Ga", "Ga", "Ga", "Ga", "Ga", "N", "N", "N", "N", "N", "N", "Ga", "Ga", "Ga", "Ga", "Ga", "Ga", "N", "N", "N", "N", "N", "N", "Ga", "Ga", "Ga", "Ga", "Ga", "Ga", "N", "N", "N", "N", "N", "N", "Ga", "Ga", "Ga", "Ga", "Ga", "Ga", "N", "N", "N", "N", "N", "N", "Ga", "Ga", "Ga", "Ga", "Ga", "Ga", "N", "N", "N", "N", "N", "N", "Ga", "Ga", "Ga", "Ga", "Ga", "Ga", "N", "N", "N", "N", "N", "N", "Ga", "Ga", "Ga", "Ga", "Ga", "Ga", "Pd", "Pd", "Pd", "Pd", "Pd", "Pd", "Pd", "Pd", "B", "B", "B", "B", "Pd", "Pd", "Pd", "Pd", "Pd", "Pd", "Pd", "Pd", "Pd", "Pd", "Pd", "Pd", "Pd", "Pd", "Pd", "Pd", "B", "B", "B", "B", "Pd", "Pd", "Pd", "Pd", "Pd", "Pd", "Pd", "Pd", "Pd", "Pd", "B", "B", "Pd", "Pd", "B", "B", "Pd", "Pd", "Pd", "Pd", "Pd", "Pd", "Pd", "Pd", "Pd", "Pd", "Pd", "Pd", "B", "B", "B", "B"], "cartesian_positions_angstrom": [[-8.045, 3.427, -15.174], [-8.738, 0.748, -15.154], [-3.912, 0.682, -15.116], [-3.18, 3.422, -15.09], [-5.64, 4.199, -13.98], [-6.158, 1.423, -13.74], [-1.473, 1.34, -13.591], [-1.042, 4.133, -13.492], [-8.011, 4.968, -12.984], [-8.558, 2.216, -12.733], [-3.848, 2.697, -12.622], [-3.71, 5.479, -12.583], [-5.941, 5.509, -12.225], [-0.192, 0.208, -12.171], [-1.775, 2.759, -12.07], [-6.304, 5.501, -10.82], [-0.075, 0.049, -10.73], [-7.98, 2.735, -10.702], [-1.599, 2.772, -10.649], [-4.732, 2.75, -10.635], [-3.196, -0.001, -10.541], [-7.959, 4.572, -10.168], [-6.351, 1.875, -10.156], [-1.636, 4.624, -10.009], [-4.738, 4.545, -10.005], [-9.535, 1.885, -10.01], [-3.225, 1.805, -9.964], [-7.968, 4.619, -8.193], [-6.373, 1.834, -8.161], [-0.004, 1.843, -8.086], [-1.58, 4.594, -8.076], [-4.796, 4.597, -8.064], [-3.176, 1.842, -8.032], [-7.951, 2.773, -7.498], [-6.387, 0.012, -7.477], [-4.797, 2.751, -7.448], [-9.547, 5.519, -7.461], [-3.191, 5.514, -7.432], [-1.589, 2.76, -7.418], [-6.384, 0.003, -5.523], [-7.966, 2.768, -5.538], [-3.186, -0.006, -5.491], [-4.788, 2.757, -5.5], [0.008, -0.001, -5.517], [-1.588, 2.762, -5.485], [-7.967, 4.6, -4.867], [0.013, 1.843, -4.868], [-4.789, 4.602, -4.867], [-6.382, 1.841, -4.868], [-1.588, 4.605, -4.858], [-3.19, 1.84, -4.86], [-7.971, 4.602, -2.917], [0.0, 1.841, -2.917], [-4.783, 4.602, -2.917], [-6.377, 1.841, -2.917], [-1.594, 4.602, -2.917], [-3.188, 1.841, -2.917], [-6.377, 0.0, -2.277], [-7.971, 2.761, -2.277], [-3.188, 0.0, -2.277], [-4.783, 2.761, -2.277], [0.0, 0.0, -2.277], [-1.594, 2.761, -2.277], [-6.377, 0.0, -0.32], [-7.971, 2.761, -0.32], [-3.188, 0.0, -0.32], [-4.783, 2.761, -0.32], [0.0, 0.0, -0.32], [-1.594, 2.761, -0.32], [-7.971, 4.602, 0.32], [0.0, 1.841, 0.32], [-4.783, 4.602, 0.32], [-6.377, 1.841, 0.32], [-1.594, 4.602, 0.32], [-3.188, 1.841, 0.32], [-7.971, 4.602, 2.277], [0.0, 1.841, 2.277], [-4.783, 4.602, 2.277], [-6.377, 1.841, 2.277], [-1.594, 4.602, 2.277], [-3.188, 1.841, 2.277], [-6.377, 0.0, 2.917], [-7.971, 2.761, 2.917], [-3.188, 0.0, 2.917], [-4.783, 2.761, 2.917], [0.0, 0.0, 2.917], [-1.594, 2.761, 2.917], [-6.378, -0.001, 4.873], [-7.974, 2.761, 4.874], [-3.191, -0.001, 4.873], [-4.785, 2.765, 4.876], [-0.002, 0.003, 4.877], [-1.596, 2.76, 4.873], [-7.972, 4.603, 5.507], [-0.002, 1.845, 5.517], [-4.785, 4.607, 5.515], [-6.38, 1.84, 5.504], [-1.597, 4.601, 5.504], [-3.189, 1.84, 5.504], [-1.598, 4.598, 7.459], [-6.384, 1.84, 7.458], [-7.974, 4.604, 7.463], [-3.19, 1.839, 7.46], [-0.005, 1.849, 7.481], [-4.787, 4.611, 7.478], [-4.788, 2.757, 8.073], [-0.008, 5.519, 8.083], [-3.178, 0.004, 8.1], [-1.611, 2.767, 8.109], [-6.392, 0.009, 8.108], [-7.963, 2.769, 8.105], [-4.795, 2.746, 10.027], [-0.023, 5.51, 10.043], [-3.154, 5.512, 10.065], [-6.404, 0.002, 10.077], [-1.634, 2.752, 10.08], [-7.948, 2.764, 10.071], [-4.786, 4.607, 10.632], [-0.009, 1.847, 10.644], [-3.216, 1.826, 10.772], [-7.992, 4.6, 10.774], [-6.363, 1.837, 10.796], [-1.578, 4.581, 10.806], [-4.614, 3.16, 12.692], [-9.208, 0.433, 12.717], [-4.485, 0.447, 12.725], [0.14, 3.242, 12.726], [-2.036, 1.574, 13.394], [-6.998, 4.402, 13.37], [-2.286, 4.344, 13.403], [-6.85, 1.65, 13.378], [-1.323, 2.97, 14.819], [-7.799, 0.195, 14.785], [-2.972, 0.219, 14.846], [-6.08, 2.966, 14.82], [-4.878, 4.793, 15.103], [-4.172, 2.052, 15.115], [-8.989, 2.046, 15.101], [-0.13, 4.817, 15.121], [-7.274, 4.05, 16.22], [-2.491, 4.059, 16.252], [-6.599, 1.284, 16.203], [-1.806, 1.302, 16.264], [-4.915, 3.287, 17.501], [-0.117, 3.293, 17.498], [-4.185, 0.529, 17.498], [-8.951, 0.532, 17.5], [-7.35, 2.529, 18.804], [-2.572, 2.531, 18.809], [-6.512, 5.291, 18.802], [-1.728, 5.292, 18.81], [-5.393, 1.695, 18.872], [-0.612, 1.696, 18.859], [-3.69, 4.456, 18.863], [-8.468, 4.457, 18.864], [-4.203, 0.514, 20.231], [-8.987, 0.517, 20.226], [-4.878, 3.278, 20.234], [-0.091, 3.277, 20.227], [-7.264, 4.099, 21.331], [-2.482, 4.09, 21.323], [-6.6, 1.332, 21.323], [-1.815, 1.335, 21.327], [-4.953, 4.855, 22.71], [-0.175, 4.849, 22.688], [-7.779, 0.149, 22.719], [-2.995, 0.148, 22.695], [-4.125, 2.092, 22.705], [-8.903, 2.088, 22.692], [-6.082, 2.91, 22.697], [-1.299, 2.911, 22.714], [-7.244, 4.098, 24.093], [-2.477, 4.106, 24.084], [-6.595, 1.344, 24.083], [-1.831, 1.34, 24.087], [-4.849, 3.272, 25.186], [-0.082, 3.264, 25.151], [-4.212, 0.523, 25.195], [-8.991, 0.509, 25.141], [-7.332, 2.538, 26.606], [-2.53, 2.516, 26.642], [-6.499, 5.289, 26.626], [-1.742, 5.281, 26.6], [-5.364, 1.7, 26.589], [-0.597, 1.695, 26.511], [-3.68, 4.465, 26.546], [-8.45, 4.454, 26.487]]}, "structure_relaxed_in_r2scan": {"lattice_angstrom": [[0.0, 5.523, 0.0], [-9.565, 0.0, 0.0], [-0.93, 2.608, 42.944]], "species": ["Pd", "Pd", "Pd", "Pd", "Pd", "Pd", "Pd", "Pd", "Pd", "Pd", "Pd", "Pd", "B", "B", "B", "N", "N", "N", "N", "N", "N", "Ga", "Ga", "Ga", "Ga", "Ga", "Ga", "N", "N", "N", "N", "N", "N", "Ga", "Ga", "Ga", "Ga", "Ga", "Ga", "N", "N", "N", "N", "N", "N", "Ga", "Ga", "Ga", "Ga", "Ga", "Ga", "N", "N", "N", "N", "N", "N", "Ga", "Ga", "Ga", "Ga", "Ga", "Ga", "N", "N", "N", "N", "N", "N", "Ga", "Ga", "Ga", "Ga", "Ga", "Ga", "N", "N", "N", "N", "N", "N", "Ga", "Ga", "Ga", "Ga", "Ga", "Ga", "N", "N", "N", "N", "N", "N", "Ga", "Ga", "Ga", "Ga", "Ga", "Ga", "N", "N", "N", "N", "N", "N", "Ga", "Ga", "Ga", "Ga", "Ga", "Ga", "N", "N", "N", "N", "N", "N", "Ga", "Ga", "Ga", "Ga", "Ga", "Ga", "Pd", "Pd", "Pd", "Pd", "Pd", "Pd", "Pd", "Pd", "B", "B", "B", "B", "Pd", "Pd", "Pd", "Pd", "Pd", "Pd", "Pd", "Pd", "Pd", "Pd", "Pd", "Pd", "Pd", "Pd", "Pd", "Pd", "B", "B", "B", "B", "Pd", "Pd", "Pd", "Pd", "Pd", "Pd", "Pd", "Pd", "Pd", "Pd", "B", "B", "Pd", "Pd", "B", "B", "Pd", "Pd", "Pd", "Pd", "Pd", "Pd", "Pd", "Pd", "Pd", "Pd", "Pd", "Pd", "B", "B", "B", "B"], "cartesian_positions_angstrom": [[-8.031, 3.369, -15.12], [-8.796, 0.679, -15.085], [-3.944, 0.74, -15.074], [-3.147, 3.462, -15.069], [-5.594, 4.193, -14.038], [-6.209, 1.429, -13.704], [-1.526, 1.301, -13.562], [-0.959, 4.115, -13.508], [-7.935, 4.896, -12.935], [-8.664, 2.147, -12.7], [-3.815, 2.629, -12.643], [-3.762, 5.393, -12.566], [-5.948, 5.521, -12.208], [-0.158, 0.188, -12.189], [-1.749, 2.791, -12.101], [-6.296, 5.511, -10.79], [-0.076, 0.045, -10.73], [-7.982, 2.738, -10.696], [-1.6, 2.779, -10.665], [-4.738, 2.759, -10.632], [-3.2, 0.0, -10.545], [-7.968, 4.579, -10.167], [-6.351, 1.886, -10.149], [-1.635, 4.625, -10.018], [-4.74, 4.544, -9.997], [-9.546, 1.88, -10.017], [-3.226, 1.812, -9.986], [-7.971, 4.622, -8.187], [-6.377, 1.839, -8.148], [-0.008, 1.846, -8.088], [-1.583, 4.599, -8.079], [-4.796, 4.603, -8.052], [-3.175, 1.846, -8.041], [-7.956, 2.775, -7.499], [-6.39, 0.015, -7.475], [-4.796, 2.752, -7.451], [-9.551, 5.522, -7.464], [-3.19, 5.52, -7.436], [-1.591, 2.764, -7.424], [-6.386, 0.004, -5.518], [-7.968, 2.771, -5.536], [-3.187, -0.003, -5.492], [-4.789, 2.758, -5.5], [0.007, 0.002, -5.515], [-1.589, 2.764, -5.486], [-7.969, 4.603, -4.868], [0.01, 1.845, -4.87], [-4.789, 4.603, -4.87], [-6.383, 1.843, -4.87], [-1.589, 4.607, -4.861], [-3.191, 1.842, -4.863], [-7.971, 4.602, -2.917], [0.0, 1.841, -2.917], [-4.783, 4.602, -2.917], [-6.377, 1.841, -2.917], [-1.594, 4.602, -2.917], [-3.188, 1.841, -2.917], [-6.377, 0.0, -2.277], [-7.971, 2.761, -2.277], [-3.188, 0.0, -2.277], [-4.783, 2.761, -2.277], [0.0, 0.0, -2.277], [-1.594, 2.761, -2.277], [-6.377, 0.0, -0.32], [-7.971, 2.761, -0.32], [-3.188, 0.0, -0.32], [-4.783, 2.761, -0.32], [0.0, 0.0, -0.32], [-1.594, 2.761, -0.32], [-7.971, 4.602, 0.32], [0.0, 1.841, 0.32], [-4.783, 4.602, 0.32], [-6.377, 1.841, 0.32], [-1.594, 4.602, 0.32], [-3.188, 1.841, 0.32], [-7.971, 4.602, 2.277], [0.0, 1.841, 2.277], [-4.783, 4.602, 2.277], [-6.377, 1.841, 2.277], [-1.594, 4.602, 2.277], [-3.188, 1.841, 2.277], [-6.377, 0.0, 2.917], [-7.971, 2.761, 2.917], [-3.188, 0.0, 2.917], [-4.783, 2.761, 2.917], [0.0, 0.0, 2.917], [-1.594, 2.761, 2.917], [-6.378, 0.0, 4.872], [-7.974, 2.762, 4.874], [-3.19, -0.001, 4.872], [-4.785, 2.764, 4.874], [-0.002, 0.003, 4.875], [-1.594, 2.761, 4.872], [-7.973, 4.604, 5.509], [-0.002, 1.844, 5.519], [-4.785, 4.606, 5.515], [-6.38, 1.841, 5.507], [-1.595, 4.601, 5.508], [-3.189, 1.841, 5.506], [-1.595, 4.598, 7.462], [-6.382, 1.841, 7.461], [-7.975, 4.605, 7.464], [-3.191, 1.84, 7.458], [-0.004, 1.847, 7.481], [-4.786, 4.609, 7.475], [-4.786, 2.757, 8.086], [-0.006, 5.519, 8.099], [-3.178, 0.003, 8.104], [-1.61, 2.763, 8.116], [-6.39, 0.006, 8.113], [-7.964, 2.769, 8.111], [-4.792, 2.742, 10.038], [-0.018, 5.505, 10.058], [-3.154, 5.509, 10.058], [-6.404, -0.004, 10.073], [-1.631, 2.745, 10.077], [-7.944, 2.762, 10.07], [-4.783, 4.606, 10.658], [-0.004, 1.849, 10.67], [-3.213, 1.813, 10.794], [-7.987, 4.594, 10.797], [-6.362, 1.828, 10.803], [-1.584, 4.57, 10.818], [-4.571, 3.174, 12.737], [-9.246, 0.422, 12.759], [-4.5, 0.451, 12.758], [0.192, 3.222, 12.769], [-2.07, 1.652, 13.385], [-6.967, 4.45, 13.366], [-2.226, 4.422, 13.38], [-6.862, 1.697, 13.365], [-1.291, 2.99, 14.802], [-7.798, 0.217, 14.772], [-2.983, 0.236, 14.83], [-6.086, 2.977, 14.829], [-4.881, 4.783, 15.11], [-4.175, 2.04, 15.12], [-8.972, 2.035, 15.119], [-0.121, 4.809, 15.133], [-7.276, 4.041, 16.214], [-2.492, 4.038, 16.215], [-6.592, 1.268, 16.198], [-1.796, 1.284, 16.23], [-4.924, 3.267, 17.498], [-0.138, 3.279, 17.499], [-4.161, 0.506, 17.494], [-8.935, 0.517, 17.506], [-7.357, 2.507, 18.794], [-2.579, 2.5, 18.799], [-6.503, 5.267, 18.792], [-1.723, 5.264, 18.804], [-5.392, 1.67, 18.862], [-0.615, 1.677, 18.859], [-3.684, 4.432, 18.857], [-8.467, 4.436, 18.865], [-4.186, 0.514, 20.207], [-8.971, 0.514, 20.208], [-4.889, 3.273, 20.206], [-0.11, 3.277, 20.206], [-7.278, 4.091, 21.311], [-2.498, 4.08, 21.314], [-6.581, 1.325, 21.308], [-1.8, 1.324, 21.318], [-4.963, 4.873, 22.678], [-0.188, 4.867, 22.676], [-7.789, 0.163, 22.678], [-2.993, 0.156, 22.673], [-4.118, 2.111, 22.68], [-8.9, 2.107, 22.666], [-6.082, 2.924, 22.675], [-1.309, 2.918, 22.693], [-7.288, 4.081, 24.041], [-2.51, 4.099, 24.052], [-6.574, 1.327, 24.035], [-1.805, 1.323, 24.055], [-4.894, 3.296, 25.165], [-0.118, 3.279, 25.14], [-4.198, 0.55, 25.164], [-8.956, 0.533, 25.13], [-7.362, 2.522, 26.558], [-2.559, 2.515, 26.564], [-6.501, 5.273, 26.546], [-1.716, 5.266, 26.562], [-5.363, 1.716, 26.583], [-0.612, 1.67, 26.485], [-3.676, 4.479, 26.503], [-8.477, 4.428, 26.47]]}}, {"contact_face": "(011)", "contact_strains_percent": [5.7, 0.7], "area_angstrom2": 52.8, "formula": "B15Ga55N54Pd40", "electron_barrier_eV": 1.02, "hole_barrier_eV": 2.13, "interface_energy_J_per_m2": 1.36, "rough_electron_barrier_at_the_opposite_face_eV": 0.47, "k_mesh": [6, 4, 1], "largest_force_eV_per_angstrom": 0.079, "relaxation_settled": true, "thickest_mixed_layer_angstrom": 0.3, "contact_atoms": 55, "contact_atoms_over_3.6_angstrom_from_the_semiconductors": 36, "structure_from_the_learned_potential": {"lattice_angstrom": [[0.0, 5.523, 0.0], [-9.565, 0.0, 0.0], [2.21, -2.419, 37.586]], "species": ["Pd", "Pd", "B", "B", "Pd", "Pd", "Pd", "Pd", "Pd", "Pd", "Ga", "B", "B", "B", "N", "N", "N", "N", "N", "N", "Ga", "Ga", "Ga", "Ga", "Ga", "Ga", "N", "N", "N", "N", "N", "N", "Ga", "Ga", "Ga", "Ga", "Ga", "Ga", "N", "N", "N", "N", "N", "N", "Ga", "Ga", "Ga", "Ga", "Ga", "Ga", "N", "N", "N", "N", "N", "N", "Ga", "Ga", "Ga", "Ga", "Ga", "Ga", "N", "N", "N", "N", "N", "N", "Ga", "Ga", "Ga", "Ga", "Ga", "Ga", "N", "N", "N", "N", "N", "N", "Ga", "Ga", "Ga", "Ga", "Ga", "Ga", "N", "N", "N", "N", "N", "N", "Ga", "Ga", "Ga", "Ga", "Ga", "Ga", "N", "N", "N", "N", "N", "N", "Ga", "Ga", "Ga", "Ga", "Ga", "Ga", "N", "N", "N", "N", "N", "N", "Ga", "Ga", "Ga", "Ga", "Ga", "Ga", "Pd", "Pd", "Pd", "Pd", "Pd", "Pd", "B", "B", "Pd", "Pd", "Pd", "Pd", "B", "B", "Pd", "Pd", "Pd", "Pd", "Pd", "Pd", "Pd", "Pd", "B", "B", "Pd", "Pd", "Pd", "Pd", "B", "B", "Pd", "Pd", "Pd", "Pd", "Pd", "Pd", "Pd", "Pd", "B", "B", "Pd", "Pd"], "cartesian_positions_angstrom": [[-0.862, 0.639, -14.723], [-5.627, 1.696, -14.563], [-3.935, 0.375, -14.391], [-8.677, 1.933, -14.421], [-0.68, 3.354, -13.901], [-5.34, 4.336, -13.634], [-7.767, 0.1, -13.661], [-3.185, 2.264, -13.47], [-7.69, 2.839, -12.854], [-2.786, 5.078, -12.75], [-0.281, 5.36, -12.473], [-4.66, 2.947, -12.203], [-6.444, 5.302, -12.155], [-1.766, 2.965, -12.129], [-4.783, 2.768, -10.795], [-6.36, 5.509, -10.762], [-1.588, 2.789, -10.726], [-7.971, 2.77, -10.67], [-3.165, 5.505, -10.628], [-0.021, 0.006, -10.594], [-6.416, 1.866, -10.107], [-3.184, 1.793, -10.088], [-9.52, 1.857, -10.06], [-8.006, 4.564, -10.04], [-4.733, 4.628, -10.055], [-1.615, 4.641, -9.95], [-6.357, 1.831, -8.156], [-3.188, 1.852, -8.137], [-4.792, 4.594, -8.124], [-0.007, 1.85, -8.111], [-7.961, 4.615, -8.106], [-1.59, 4.592, -8.043], [-7.96, 2.762, -7.472], [-4.782, 2.757, -7.462], [-3.197, 0.007, -7.451], [-6.373, 0.005, -7.458], [-9.554, 0.011, -7.44], [-1.595, 2.75, -7.433], [-6.374, 0.004, -5.519], [-7.965, 2.76, -5.525], [-3.194, 0.003, -5.513], [-4.782, 2.762, -5.522], [0.006, 0.002, -5.504], [-1.596, 2.756, -5.5], [-7.966, 4.601, -4.864], [0.006, 1.842, -4.86], [-4.784, 4.602, -4.862], [-6.375, 1.843, -4.863], [-1.594, 4.604, -4.864], [-3.191, 1.841, -4.858], [-7.971, 4.602, -2.917], [0.0, 1.841, -2.917], [-4.783, 4.602, -2.917], [-6.377, 1.841, -2.917], [-1.594, 4.602, -2.917], [-3.188, 1.841, -2.917], [-6.377, 0.0, -2.277], [-7.971, 2.761, -2.277], [-3.188, 0.0, -2.277], [-4.783, 2.761, -2.277], [0.0, 0.0, -2.277], [-1.594, 2.761, -2.277], [-6.377, 0.0, -0.32], [-7.971, 2.761, -0.32], [-3.188, 0.0, -0.32], [-4.783, 2.761, -0.32], [0.0, 0.0, -0.32], [-1.594, 2.761, -0.32], [-7.971, 4.602, 0.32], [0.0, 1.841, 0.32], [-4.783, 4.602, 0.32], [-6.377, 1.841, 0.32], [-1.594, 4.602, 0.32], [-3.188, 1.841, 0.32], [-7.971, 4.602, 2.277], [0.0, 1.841, 2.277], [-4.783, 4.602, 2.277], [-6.377, 1.841, 2.277], [-1.594, 4.602, 2.277], [-3.188, 1.841, 2.277], [-6.377, 0.0, 2.917], [-7.971, 2.761, 2.917], [-3.188, 0.0, 2.917], [-4.783, 2.761, 2.917], [0.0, 0.0, 2.917], [-1.594, 2.761, 2.917], [-6.381, 0.0, 4.876], [-7.977, 2.761, 4.88], [-3.19, -0.0, 4.877], [-4.784, 2.762, 4.876], [0.0, -0.002, 4.881], [-1.592, 2.759, 4.877], [-7.972, 4.6, 5.508], [-0.002, 1.838, 5.512], [-4.786, 4.606, 5.499], [-6.38, 1.842, 5.495], [-1.594, 4.598, 5.498], [-3.187, 1.842, 5.498], [-6.379, 1.843, 7.456], [-1.593, 4.589, 7.461], [-3.193, 1.844, 7.463], [-4.79, 4.615, 7.465], [-7.974, 4.596, 7.479], [-0.001, 1.836, 7.485], [-4.791, 2.772, 8.059], [-3.179, -0.001, 8.063], [-0.009, 5.511, 8.09], [-6.386, 0.013, 8.087], [-7.964, 2.753, 8.097], [-1.602, 2.756, 8.1], [-3.161, 5.52, 10.02], [-4.806, 2.796, 10.025], [-6.402, 0.032, 10.061], [-7.948, 2.734, 10.071], [-0.031, 5.485, 10.061], [-1.624, 2.731, 10.075], [-4.785, 4.706, 10.673], [-3.212, 1.808, 10.676], [-7.936, 4.555, 10.709], [-0.011, 1.851, 10.7], [-6.368, 1.842, 10.777], [-1.652, 4.545, 10.79], [-4.644, 2.959, 12.419], [-9.436, 5.481, 12.439], [-4.25, 0.308, 12.944], [-9.1, 2.686, 13.014], [-2.106, 3.907, 13.392], [-6.886, 4.64, 13.39], [-8.3, 0.755, 13.969], [-3.458, 2.299, 13.992], [-6.569, 1.887, 14.022], [-1.762, 1.114, 14.104], [-4.482, 3.889, 14.979], [-9.258, 4.668, 15.01], [-7.42, 3.5, 15.215], [-2.653, 5.056, 15.276], [-4.143, 1.112, 15.604], [-8.907, 1.915, 15.629], [-6.75, 5.416, 16.101], [-1.973, 3.145, 16.116], [-6.272, 2.646, 16.834], [-1.486, 0.387, 16.896], [-4.012, 4.655, 17.544], [-8.813, 3.892, 17.559], [-0.703, 2.293, 17.693], [-5.46, 0.733, 17.645], [-3.735, 1.959, 18.202], [-8.533, 1.064, 18.176], [-1.657, 3.815, 18.868], [-6.416, 4.73, 18.807], [-4.628, 3.494, 19.405], [-9.454, 5.039, 19.362], [-1.338, 1.105, 19.566], [-6.125, 1.913, 19.5], [-3.881, 5.424, 20.162], [-8.719, 3.089, 20.147], [-3.351, 2.644, 21.055], [-8.137, 0.337, 20.912], [-1.136, 4.601, 21.446], [-5.925, 3.939, 21.342], [-7.289, 2.282, 21.444], [-2.539, 0.702, 21.558], [-0.843, 1.878, 22.166], [-5.618, 1.119, 22.092]]}, "structure_relaxed_in_r2scan": {"lattice_angstrom": [[0.0, 5.523, 0.0], [-9.565, 0.0, 0.0], [2.185, -2.447, 37.542]], "species": ["Pd", "Pd", "B", "B", "Pd", "Pd", "Pd", "Pd", "Pd", "Pd", "Ga", "B", "B", "B", "N", "N", "N", "N", "N", "N", "Ga", "Ga", "Ga", "Ga", "Ga", "Ga", "N", "N", "N", "N", "N", "N", "Ga", "Ga", "Ga", "Ga", "Ga", "Ga", "N", "N", "N", "N", "N", "N", "Ga", "Ga", "Ga", "Ga", "Ga", "Ga", "N", "N", "N", "N", "N", "N", "Ga", "Ga", "Ga", "Ga", "Ga", "Ga", "N", "N", "N", "N", "N", "N", "Ga", "Ga", "Ga", "Ga", "Ga", "Ga", "N", "N", "N", "N", "N", "N", "Ga", "Ga", "Ga", "Ga", "Ga", "Ga", "N", "N", "N", "N", "N", "N", "Ga", "Ga", "Ga", "Ga", "Ga", "Ga", "N", "N", "N", "N", "N", "N", "Ga", "Ga", "Ga", "Ga", "Ga", "Ga", "N", "N", "N", "N", "N", "N", "Ga", "Ga", "Ga", "Ga", "Ga", "Ga", "Pd", "Pd", "Pd", "Pd", "Pd", "Pd", "B", "B", "Pd", "Pd", "Pd", "Pd", "B", "B", "Pd", "Pd", "Pd", "Pd", "Pd", "Pd", "Pd", "Pd", "B", "B", "Pd", "Pd", "Pd", "Pd", "B", "B", "Pd", "Pd", "Pd", "Pd", "Pd", "Pd", "Pd", "Pd", "B", "B", "Pd", "Pd"], "cartesian_positions_angstrom": [[-0.829, 0.665, -14.699], [-5.599, 1.722, -14.539], [-3.945, 0.399, -14.381], [-8.65, 1.989, -14.362], [-0.672, 3.34, -13.893], [-5.34, 4.395, -13.644], [-7.757, 0.186, -13.651], [-3.184, 2.26, -13.422], [-7.62, 2.964, -12.818], [-2.762, 5.027, -12.756], [-0.252, 5.313, -12.467], [-4.752, 2.953, -12.236], [-6.48, 5.266, -12.147], [-1.754, 3.03, -12.121], [-4.796, 2.761, -10.803], [-6.375, 5.499, -10.743], [-1.592, 2.793, -10.714], [-7.971, 2.78, -10.64], [-3.168, 5.495, -10.623], [-0.023, 0.006, -10.577], [-6.42, 1.858, -10.111], [-3.194, 1.793, -10.115], [-9.525, 1.86, -10.068], [-8.007, 4.572, -10.022], [-4.743, 4.618, -10.065], [-1.618, 4.644, -9.943], [-6.36, 1.828, -8.143], [-3.191, 1.85, -8.139], [-4.794, 4.59, -8.117], [-0.01, 1.849, -8.1], [-7.964, 4.614, -8.079], [-1.592, 4.593, -8.026], [-7.963, 2.757, -7.476], [-4.782, 2.753, -7.47], [-3.202, 0.007, -7.464], [-6.372, 0.002, -7.457], [-9.558, 0.011, -7.44], [-1.6, 2.747, -7.44], [-6.373, 0.002, -5.51], [-7.966, 2.758, -5.52], [-3.195, 0.003, -5.513], [-4.783, 2.761, -5.518], [0.003, 0.002, -5.495], [-1.598, 2.754, -5.496], [-7.968, 4.6, -4.869], [0.004, 1.843, -4.864], [-4.783, 4.601, -4.868], [-6.376, 1.842, -4.867], [-1.597, 4.603, -4.87], [-3.193, 1.84, -4.863], [-7.971, 4.602, -2.917], [0.0, 1.841, -2.917], [-4.783, 4.602, -2.917], [-6.377, 1.841, -2.917], [-1.594, 4.602, -2.917], [-3.188, 1.841, -2.917], [-6.377, 0.0, -2.277], [-7.971, 2.761, -2.277], [-3.188, 0.0, -2.277], [-4.783, 2.761, -2.277], [0.0, 0.0, -2.277], [-1.594, 2.761, -2.277], [-6.377, 0.0, -0.32], [-7.971, 2.761, -0.32], [-3.188, 0.0, -0.32], [-4.783, 2.761, -0.32], [0.0, 0.0, -0.32], [-1.594, 2.761, -0.32], [-7.971, 4.602, 0.32], [0.0, 1.841, 0.32], [-4.783, 4.602, 0.32], [-6.377, 1.841, 0.32], [-1.594, 4.602, 0.32], [-3.188, 1.841, 0.32], [-7.971, 4.602, 2.277], [0.0, 1.841, 2.277], [-4.783, 4.602, 2.277], [-6.377, 1.841, 2.277], [-1.594, 4.602, 2.277], [-3.188, 1.841, 2.277], [-6.377, 0.0, 2.917], [-7.971, 2.761, 2.917], [-3.188, 0.0, 2.917], [-4.783, 2.761, 2.917], [0.0, 0.0, 2.917], [-1.594, 2.761, 2.917], [-6.384, 0.001, 4.867], [-7.978, 2.762, 4.871], [-3.192, 0.0, 4.869], [-4.787, 2.764, 4.867], [-0.003, 0.0, 4.87], [-1.595, 2.759, 4.868], [-7.977, 4.602, 5.515], [-0.004, 1.839, 5.518], [-4.791, 4.607, 5.504], [-6.383, 1.842, 5.504], [-1.595, 4.599, 5.505], [-3.192, 1.844, 5.504], [-6.384, 1.845, 7.453], [-1.598, 4.592, 7.454], [-3.2, 1.847, 7.456], [-4.799, 4.616, 7.457], [-7.98, 4.602, 7.471], [-0.007, 1.835, 7.478], [-4.797, 2.776, 8.078], [-3.187, -0.002, 8.077], [-0.015, 5.511, 8.114], [-6.395, 0.013, 8.111], [-7.971, 2.758, 8.11], [-1.607, 2.756, 8.112], [-3.17, 5.51, 10.016], [-4.81, 2.796, 10.03], [-6.411, 0.031, 10.071], [-7.954, 2.74, 10.064], [-0.034, 5.481, 10.068], [-1.628, 2.726, 10.071], [-4.794, 4.713, 10.724], [-3.213, 1.795, 10.692], [-7.946, 4.55, 10.772], [-0.015, 1.852, 10.729], [-6.377, 1.846, 10.794], [-1.66, 4.536, 10.82], [-4.617, 2.946, 12.425], [-9.461, 5.53, 12.471], [-4.154, 0.316, 12.988], [-9.013, 2.722, 13.022], [-2.062, 3.881, 13.402], [-6.844, 4.659, 13.372], [-8.254, 0.778, 13.943], [-3.426, 2.266, 13.979], [-6.511, 1.873, 14.026], [-1.702, 1.128, 14.164], [-4.43, 3.884, 14.978], [-9.192, 4.663, 15.006], [-7.374, 3.512, 15.164], [-2.632, 5.038, 15.254], [-4.09, 1.111, 15.63], [-8.847, 1.914, 15.62], [-6.718, 5.428, 16.106], [-1.942, 3.134, 16.149], [-6.247, 2.663, 16.811], [-1.442, 0.357, 16.877], [-4.029, 4.646, 17.554], [-8.841, 3.892, 17.55], [-0.713, 2.276, 17.746], [-5.477, 0.741, 17.686], [-3.7, 1.949, 18.197], [-8.496, 1.07, 18.153], [-1.66, 3.844, 18.875], [-6.432, 4.693, 18.782], [-4.614, 3.51, 19.386], [-9.426, 5.021, 19.344], [-1.296, 1.108, 19.541], [-6.083, 1.893, 19.478], [-3.892, 5.471, 20.163], [-8.725, 3.046, 20.131], [-3.34, 2.679, 20.992], [-8.124, 0.308, 20.861], [-1.121, 4.615, 21.45], [-5.924, 3.939, 21.317], [-7.306, 2.291, 21.454], [-2.547, 0.699, 21.554], [-0.88, 1.88, 22.134], [-5.658, 1.136, 22.08]]}}], "notes_on_the_results": {"notes": ["the search could add or remove atoms at the chemical potentials given, as if from a reservoir, and the interface energy includes what that gained; had the two crystals been their only source, with pure elements left over, the same cells would give 1.56 J/m², or less if those elements reacted in turn"]}, "run_times": ["structure search with the learned potential PET-MAD, 2 runs (164 to 187 atoms): 587 to 913 s each on 16 vCPUs (AMD EPYC, Intel Xeon).", "r²SCAN relaxation in our DFT code, 2 runs (164 to 187 atoms): 377 to 385 s each on 16 vCPUs (AMD EPYC).", "r²SCAN single point in our DFT code (187 atoms): 680 s on 60 vCPUs (Intel Xeon).", "r²SCAN single point in our DFT code (164 atoms): 363 s on 16 vCPUs (Intel Xeon)."]}